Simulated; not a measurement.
{"formula": "CaMo2O4", "space_group": "Fd-3m", "property": "surface energy and band edges", "of": {"face": "(1 1 1)", "terminations": ["Mo, with Ca at 0.66 Å beneath it as cut", "Ca, with 3 O at 0.74 Å beneath it as cut"]}, "method": {"name": "r²SCAN+U (U = 2.7 eV on Mo) on a slab", "program": "dft"}, "notes": ["The cut breaks 8.3 Mo–O (2.15 to 2.16 Å) and 5.5 Ca–O (2.23 Å) bonds per nm², for the two new faces together.", "The slab's two sides differ, so its energy and stress are their means, and any pair of numbers is in the order of the terminations.", "With a U, the d or f electrons at a face may have several states, and no other was sought.", "The slab is bare and stoichiometric. A learned potential (PET-OMat) chose its cut.", "The remaining notes are on the crystal's structure and ground state.", "The gap in r²SCAN+U may be too narrow, but a U on Mo or W can also open a gap in a crystal that is really a metal.", "r²SCAN+U can choose the wrong magnetic order, or give one to a crystal that really has none."], "caution": "Some of these results are doubtful; see the notes after them.", "structure": {"origin_choice": 2, "cell": {"a": 9.142}, "sites": [["Ca", "8a", 0.125, 0.125, 0.125], ["Mo", "16d", 0.5, 0.5, 0.5], ["O", "32e", 0.2656, 0.2656, 0.2656]], "relaxed_in": "r²SCAN+U (U = 2.7 eV on Mo)", "starting_structure": "a calculated one from the Materials Project", "slab": {"atoms": 84, "thickness_A": 15.8, "surface_cell": {"a": 6.39, "b": 11.32, "gamma": 90.0}}}, "values": {"mean_surface_energy_J_per_m2": null, "ionisation_energy_eV": null, "electron_affinity_eV": null}, "ground_state": {"method": "r²SCAN+U", "program": "dft", "energy_above_hull_meV_per_atom": 34, "magnetic_order": "antiferromagnetic"}, "notes_on_the_results": {"notes": ["As cut, the slab has an electric field inside, from a polar cut or from charge that passes between its sides, and it wasn't relaxed. Another termination of this face needn't have one. Such a field tilts a slab's levels, and makes its energy depend on its thickness. So its figures are unreliable, and none is given as a value.", "The remaining notes are on the crystal's structure and ground state.", "The crystal lies 34 meV per atom above another structure of this formula, one from the Materials Project in space group Pnma.", "In its magnetic order, a distortion strains the crystal by up to 2.2% and shifts atoms by up to 0.06 Å, which is averaged out in the structure that is given.", "A U works against bonds between atoms of Mo or W, and favours moments in their place. In this crystal, atoms of Mo or W have moments, and their polyhedra share edges or faces. Not all such neighbours really bond. But if these do, their moments, their couplings and the gap may be false, and a form with shorter bonds may be more stable. An oxide may also seem much more stable than it is: of 36 with such moments, the U lowered the energy above the hull in 28, and by over 100 meV per atom in 11."], "on_the_method": {"known_error": "None applies, since it gives no value."}}, "run_times": {"this_property": ["The learned potential PET-OMat, first guess at the structure, which DFT may not use (28 atoms): 10 s on 4 vCPUs (Intel Xeon).", "The learned potential PET-OMat, screening and relaxations of candidate slabs, 5 runs: from 9 s (at most 96 atoms) to 5.3 min (at most 200 atoms, 2 faces) on 16 vCPUs, summing to 14 min.", "r²SCAN+U single point, 15 runs (spin-polarised): from 30 s (56 atoms, 4 k-points, cell with vacuum) to 7.7 min (168 atoms, 4 k-points, cell with vacuum) on 16 vCPUs (AMD EPYC), summing to 47 min.", "r²SCAN+U single point, 2 runs (28 atoms, spin-polarised): 42 s (48 k-points) and 63 s (40 k-points) on 4 vCPUs.", "r²SCAN+U single point, 5 runs (spin-polarised, cell with vacuum): from 6.0 min (84 atoms, 45 k-points) to 30 min (84 atoms, 81 k-points) on 32 vCPUs, summing to 75 min.", "r²SCAN+U single point (56 atoms, 45 k-points, spin-polarised, cell with vacuum): 14 s on one H100 GPU.", "r²SCAN+U relaxation in a fixed cell, 7 runs (spin-polarised, cell with vacuum): from 2.0 min (56 atoms, 9 k-points, 7 steps) to 23 min (112 atoms, 4 k-points, 21 steps) on 16 vCPUs (AMD EPYC), summing to 71 min.", "r²SCAN+U single point with band energies (84 atoms, 45 k-points, bands at 17 k-points, spin-polarised, cell with vacuum): 9.6 min on 32 vCPUs (AMD EPYC).", "r²SCAN+U single point with band energies, 2 runs (28 atoms, bands at 1 k-point, spin-polarised): 31 s (18 k-points) and 37 s (32 k-points) on 4 vCPUs (AMD EPYC).", "r²SCAN+U single point with band energies, 2 runs (spin-polarised, cell with vacuum): 6.0 min (84 atoms, 16 k-points, bands at 20 k-points) and 15 min (168 atoms, 4 k-points, bands at 14 k-points) on 16 vCPUs (AMD EPYC).", "HSE06 single point with band energies (28 atoms, 18 k-points, bands at 4 k-points, spin-polarised): 61 s on 16 vCPUs (AMD EPYC).", "PBEsol+U single point (28 atoms, 8 k-points, spin-polarised): 13 s on 4 vCPUs (Intel Xeon Platinum 8488C).", "HSE06 single point, 2 runs (spin-polarised): 77 s (28 atoms, 18 k-points) and 48 min (56 atoms, 4 k-points, cell with vacuum) on 16 vCPUs (AMD EPYC).", "HSE06 single point, 2 runs (spin-polarised, cell with vacuum): 84 min (56 atoms, 8 k-points) and 1.8 h (112 atoms, 2 k-points) on 32 vCPUs.", "Together these used 203 vCPU-hours and 14 s of an H100.", "These runs were for 6 cuts of its faces together."]}}